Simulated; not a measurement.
{"step": "CH2C* → CH2* + C*", "face": "θ-CuAl₂(101)", "about": "Part of a network of reactions for the thermal atomic layer deposition of CuAl2 on itself. The slab was cut from the crystal at rev-vdW-DF2's lattice (a = 6.044, c = 4.870 Å), and is 6.3 Å thick, with its lowest 42% of atoms held and Al and Cu outermost. In rev-vdW-DF2 its surface energy is 20% above that of the lowest face that was tried, (001), at chemical potentials midway between those of the film's equilibria with its two neighbouring solids. In rev-vdW-DF2's tests of this slab with Cl, CO and an adatom, a finer k-mesh than the energies' moved an energy of adsorption by up to 0.03 eV (2.5%), a wider cell (where the site was the same) by 0.01 eV (1.1%), and more held layers by 0.11 eV (10.4%), where the percentages are of those energies' mean size. By rev-vdW-DF2's static energies this ending would take up more Al even at the film's Al-poor limit, so a lone fragment here binds to a face that would probably be partly covered. The film is taken to be this form of the crystal, though it may grow in another, or be amorphous.", "method": "Plane-wave PAW DFT in our DFT code. rev-vdW-DF2 made the structures and vibrations, from starts that learned potentials proposed, and r²SCAN+rVV10, optB88-vdW and RPBE are single points on those structures. optB88-vdW is close kin to rev-vdW-DF2, so their agreement shows little, and RPBE has no dispersion, so it binds large fragments too weakly. A star marks what is adsorbed. Each fragment is alone in its cell on a clean face, where a film that grows is crowded and rough. Energies are electronic, with no zero-point energy unless they say so. The slab is Al48Cu24, with its lowest 30 atoms held, in a cell of 1.41 nm² by 22.5 Å, with a dipole correction. Its k-mesh is 2×2 shifted for structures and 3×3 shifted for energies, which are extrapolated from a Gaussian smearing of 0.2 eV. Each energy had a search for lower electronic states. rev-vdW-DF2's also tested for a magnet, and the other methods have spin only where it found one. Wavenumbers are with the slab held still, so by the reduced mass the stretch of a bond to one of its atoms is too low, by up to about half where that atom is much the lighter. Reactants and products are each at their lowest found, and apart, from runs that aren't among those timed here. Atoms count as bonded within 1.22 times the sum of their covalent radii plus 0.1 Å, and hollows of different stacking aren't told apart.", "search": "The learned potential PET-MAD began 18 scans and 40 guesses with the bonds half made, and refined the lowest, which it also tried at 24 other places. Another learned potential climbed from 32 copies of the lowest tops. DFT tried 4 of the lowest paths, and a lower one may exist. Moves between sites and conformers are taken to be faster than the step. One calculator jumped between all these structures, which is the likely cause of any warning on its trajectory's energy.", "known_errors": ["Against 15 barriers of small molecules on Ru, Rh, Ir and NiAl, derived from measurements (three are those of functionals that match molecular beams, one of them RPBE), the mean absolute error was 0.41 eV (46% of the mean size) in rev-vdW-DF2, 0.50 (55%) in r²SCAN+rVV10, 0.35 (39%) in optB88-vdW and 0.16 (18%) in RPBE. On average rev-vdW-DF2 put the 7 from the gas 0.56 eV (77%) too low, the 5 splittings on the surface 0.29 eV (31%) too low and the 3 recombinations 0.28 eV (22%) too high. In rev-vdW-DF2, 29 differences between them of over 0.2 eV (0.87 on average) were 58% off, and 86% had the right sign. So rev-vdW-DF2 missed our pass mark (0.2 eV and 25%, with differences under 50% off and 85% right in sign). RPBE met it. Trends between faces are barely tested. No measured case had a halogen, a precursor or a large ligand, or was on Mo or a silicide.", "A random 162 steps were searched again on PET-MAD alone, about three times as hard and from another seed. In rev-vdW-DF2 its top was over 0.1 eV lower (about 14% of a typical barrier) in 24, and that much higher in 11. Only 10 of the lower ones were converged saddles that lead to the products, and those were at most 0.5 eV lower.", "As a test of the program alone, VASP made r²SCAN+rVV10 single points on the same structures for 1099 steps of smaller fragments without spin. Its barriers differed from our DFT code's by a mean 0.004 eV (0.6% of their mean size), and by at most 0.03."], "outcome": "The top is a saddle that was converged on DFT's forces, with a negative curvature along its mode. DFT relaxations from its two sides gave the structures before and after it. Those could stop at 0.05 eV/Å, so either may be a shelf and no true minimum.", "top_above_the_reactants_eV": {"rev-vdW-DF2": 1.64, "r²SCAN+rVV10": 1.68, "optB88-vdW": 1.61, "RPBE": 1.83, "range": "0.22 eV, 13% of their mean size (0.07 eV without RPBE)"}, "reaction_energy_eV": {"rev-vdW-DF2": 0.46, "r²SCAN+rVV10": 0.37, "optB88-vdW": 0.44, "RPBE": 0.59, "range": "0.22 eV, 47% of their mean size (0.09 eV without RPBE)", "signs": "agree"}, "rates": {"about": "By transition-state theory, at kT/h over the highest in free energy of the top and the two sides, with no tunnelling, diffusion or count of equivalent paths. Where two fragments meet, a constant is per site, and is to be multiplied by both coverages. The adsorbate's atoms vibrate harmonically on a rigid slab, with imaginary modes and those under 50 cm⁻¹ raised to that, which understates the entropy of what is loosely bound.", "°C": [200, 300, 400], "forward": {"rev-vdW-DF2_zero_point_change_to_the_top_eV": -0.11, "rev-vdW-DF2_prefactor_over_the_top_at_300_°C_per_s": "6.7e+12", "log10_rate_constant_per_s": {"rev-vdW-DF2": [-3.6, -0.6, 1.4], "r²SCAN+rVV10": [-3.9, -0.9, 1.2], "optB88-vdW": [-3.2, -0.3, 1.7], "RPBE": [-5.5, -2.2, 0.1], "range": [2.3, 1.9, 1.6], "range_without_RPBE": [0.7, 0.6, 0.5]}}, "backward": {"rev-vdW-DF2_zero_point_change_to_the_top_eV": -0.02, "rev-vdW-DF2_prefactor_over_the_top_at_300_°C_per_s": "8.0e+12", "log10_rate_constant_per_s": {"rev-vdW-DF2": [0.5, 2.7, 4.2], "r²SCAN+rVV10": [-0.9, 1.6, 3.3], "optB88-vdW": [0.7, 2.9, 4.4], "RPBE": [0.0, 2.3, 3.9], "range": [1.6, 1.3, 1.1], "range_without_RPBE": [1.6, 1.3, 1.1]}}}, "in_rev-vdW-DF2": {"apart": {"CH2C*": "C to 2 Al and 1 Cu; C to 1 Cu", "CH2*": "C to 2 Al and 1 Cu", "C*": "C to 4 Al and 1 Cu"}, "along_the_path": {"before": {"eV_against_the_top_on_the_structures_mesh": -1.64, "parting_C1–C2_Å": 1.49, "bonded": "C to 4 Al; C to 1 Al"}, "top": {"eV_against_the_top_on_the_structures_mesh": 0.0, "parting_C1–C2_Å": 2.44, "bonded": "C to 4 Al; C to 1 Al and 1 Cu"}, "after": {"eV_against_the_top_on_the_structures_mesh": -1.37, "parting_C1–C2_Å": 3.48, "bonded": "C to 4 Al; C to 2 Al and 1 Cu"}}, "at_the_top": {"bonds_to_the_slab_Å": {"C1–Al(s)": [2.0, 2.0, 2.09, 2.09], "C2–Cu(s)": [2.01], "C2–Al(s)": [2.02]}, "own_bonds_Å": {"C2–H3": 1.09, "C2–H4": 1.11}, "bader_charge_e": -3.02, "bader_charges_e": {"C1": -2.31, "C2": -0.78, "H3": 0.04, "H4": 0.02}, "work_function_eV": {"clean": 4.6, "with_it": 4.52}, "d_band_centre_of_the_bonded_atoms_when_clean_eV": -3.3, "largest_move_of_a_slab_atom_Å": 0.74, "wavenumbers_cm-1": "366i 228 299 424 456 487 597 624 749 1318 2896 3050", "structure_Å": "C1 0.00 0.00 -0.08; C2 2.01 0.10 1.30; H3 1.56 -0.84 1.62; H4 2.11 0.74 2.20; Al(s) 1.04 -0.43 -1.84; Al(s) -1.29 1.52 -0.19; Al(s) -0.80 -1.83 0.03; Al(s) 1.44 1.51 -0.05; Cu(s) 3.28 -0.41 -0.17"}}, "doubts": ["Some of these results are doubtful; see the notes after them."], "notes_on_the_results": {"doubts": ["CH2C* moves an atom of the slab by 0.76 Å, so it doesn't simply lie on the face as that was cut.", "C* moves an atom of the slab by 0.9 Å, so it doesn't simply lie on the face as that was cut."]}, "run_times": ["a search for a fragment's poses with the learned potential PET-MAD (76 atoms): 174 s on 16 vCPUs (Intel Xeon).", "a search for a step's saddles with the learned potential PET-MAD (76 atoms): 671 s on 16 vCPUs (AMD EPYC).", "rev-vdW-DF2 search for a saddle and its ends in our DFT code, with the learned potential PET-MAD choosing the steps, 2 runs (76 atoms): 361 to 1,107 s each on 16 vCPUs (AMD EPYC, Intel Xeon).", "rev-vdW-DF2 relaxation of a slab in our DFT code (72 atoms): 53 s on 16 vCPUs (Intel Xeon).", "rev-vdW-DF2 single point on a slab in our DFT code, with a search for lower electronic states, 3 runs (72 to 76 atoms): 18 to 278 s each on 16 vCPUs (AMD EPYC, Intel Xeon).", "r²SCAN+rVV10 single point on a slab in our DFT code, with a search for lower electronic states, 2 runs (72 to 76 atoms): 152 to 206 s each on 16 vCPUs (Intel Xeon).", "optB88-vdW single point on a slab in our DFT code, with a search for lower electronic states, 2 runs (72 to 76 atoms): 28 to 53 s each on 16 vCPUs (AMD EPYC).", "RPBE single point on a slab in our DFT code, with a search for lower electronic states, 2 runs (72 to 76 atoms): 21 to 42 s each on 16 vCPUs (AMD EPYC).", "searches for saddles and their ends with a learned potential, and not DFT (76 atoms): 24 s on one shared H100.", "rev-vdW-DF2 force constants of an adsorbate by finite differences in our DFT code (76 atoms): 313 s on 16 vCPUs (AMD EPYC)."]}